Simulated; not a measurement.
{"formula": "Ag2GaAl4", "space_group": "R-3m", "property": "relaxed structure and formation energy", "method": {"name": "r²SCAN", "program": "dft", "known_error": "On alloys and other crystals with few anions or none in our tests, it missed measured formation enthalpies by 0.05 eV per atom and volumes by 1.5% on average. Its competing phases and elements may have used any of our builds. Put on one zero, their energies agreed within 0.13 meV per atom in nine of ten, but about one magnetic run in fifty ended in another state."}, "notes": ["A learned potential took the relaxation's first steps, and DFT finished it. No distortion of lower symmetry was looked for, except any that an order of spins or orbitals brings, so the crystal may be unstable against one.", "The hull is built from a list of measured and predicted phases of these elements, in the same method. Most of those were relaxed by a learned potential and then loosely by DFT, which in a few left the potential's cell as it was.", "In our tests the cohesive energies of 22 transition metals missed by 0.4 eV per atom on average, and a compound carries its elements' errors in proportion.", "The states at the Fermi level are averaged over about 0.1 eV.", "A label such as Al1 counts that element's sites, in the structure's order.", "The formation energy is relative to fcc Ag, α-Ga and fcc Al.", "Our list of phases has no other structure of this formula, so none was compared."], "values": {"formation_energy_eV_per_atom": 0.006, "energy_above_hull_meV_per_atom": 31, "cohesive_energy_eV_per_atom": 3.27, "band_gap_eV": 0.0, "states_at_fermi_level_per_eV_per_atom": 0.34, "unenhanced_sommerfeld_coefficient_mJ_per_K2_per_mol_of_atoms": 0.8, "density_g_per_cm3": 5.67, "volume_Å3_per_atom": 16.45, "magnetic_order": "none", "dimensions_of_bonding": 3, "is_polar": false, "nearest_neighbours_Å": {"Ga–Al": 2.76, "Ag–Al": 2.77}, "neighbours": {"Ag": "6 Al at 2.77 Å and 6 Ag at 2.95 Å [cuboctahedron]", "Ga": "6 Al at 2.76 Å and 6 Ga at 2.95 Å [cuboctahedron]", "Al1": "3 Ag at 2.77 Å and 9 Al (3 at 2.78 and 6 at 2.95 Å) [cuboctahedron]", "Al2": "3 Ga at 2.76 Å, 3 Ag at 2.77 Å and 6 Al at 2.95 Å [cuboctahedron]"}, "lowest_mixture_of_other_formulas": [{"formula": "AgAl", "space_group": "Pmmn", "share_of_atoms": 0.571, "formation_energy_eV_per_atom": -0.043, "structure_is_from": "Alexandria"}, {"formula": "Al", "share_of_atoms": 0.286}, {"formula": "Ga", "share_of_atoms": 0.143}], "energy_above_that_mixture_meV_per_atom": 31}, "structure": {"cell": {"a": 2.952, "c": 45.788}, "sites": [["Ag", "6c", 0, 0, 0.4283], ["Ga", "3a", 0, 0, 0], ["Al", "6c", 0, 0, 0.1427], ["Al", "6c", 0, 0, 0.286]], "relaxed_in": "r²SCAN", "before_relaxation": {"source": "a calculated one from the Alexandria database", "space_group": "R-3m", "cell": {"a": 3.023, "c": 45.279}, "sites": [["Ag", "6c", 0, 0, 0.4283], ["Ga", "3a", 0, 0, 0], ["Al", "6c", 0, 0, 0.1428], ["Al", "6c", 0, 0, 0.2861]]}}, "notes_on_the_results": {"notes": ["No moments survive from a start with parallel spins."]}, "run_times": {"relaxation_and_ground_state": ["The learned potential PET-MAD, first guess at the structure, which DFT may not use (7 atoms): 14 s on 4 vCPUs (AMD EPYC).", "r²SCAN single point, 4 runs (7 atoms): from 6 s (361 k-points, light settings) to 13 s (968 k-points) on 4 vCPUs (AMD EPYC), summing to 38 s.", "r²SCAN relaxation (7 atoms, 338 k-points, 13 steps): 22 s on 4 vCPUs (AMD EPYC).", "r²SCAN relaxation (7 atoms, 968 k-points, 8 steps): 16 s on 16 vCPUs (AMD EPYC).", "r²SCAN single point with band energies (7 atoms, 392 k-points, bands at 196 k-points): 15 s on 4 vCPUs (AMD EPYC).", "Together these used 10 vCPU-minutes."]}}